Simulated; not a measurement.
{"formula": "ScO2", "space_group": "C2/m", "property": "electric field gradients and quadrupole couplings", "method": {"name": "r²SCAN", "program": "dft", "known_error": "In our tests on 74 crystals, 83 quadrupole couplings of various elements lay typically 10% from the measured ones, and within 25% four times in five, though small ones can be far off."}, "notes": ["The gradients are for atoms at rest. Vzz is the tensor's principal value of largest size. A coupling is the size of eQVzz/h, for the isotope's tabulated quadrupole moment Q (Stone, IAEA, INDC(NDS)-0833, 2021). A site's number counts its element's sites in the structure's order.", "The remaining notes are on the crystal's structure and ground state.", "The gap in r²SCAN is typically 20 to 30% too narrow, by our tests."], "structure": {"cell": {"a": 6.569, "b": 3.368, "c": 5.746, "beta": 95.8}, "sites": [["Sc", "4i", 0.1784, 0, 0.2254], ["O", "4i", 0.1426, 0, 0.8536], ["O", "4i", 0.4012, 0, 0.5452]], "relaxed_in": "r²SCAN", "starting_structure": "a calculated one from the Open Quantum Materials Database"}, "values": {"sites": {"Sc": {"Vzz_1e21_V_per_m2": 0.9, "asymmetry": 0.5, "Vzz_axis": "along b", "isotope": "45Sc", "quadrupole_coupling_size_MHz": 4.81, "highest_NQR_line_MHz": 1.0}, "O1": {"Vzz_1e21_V_per_m2": -1.52, "asymmetry": 0.28, "isotope": "17O", "quadrupole_coupling_size_MHz": 0.941, "highest_NQR_line_MHz": 0.278}, "O2": {"Vzz_1e21_V_per_m2": 28.5, "asymmetry": 0.03, "isotope": "17O", "quadrupole_coupling_size_MHz": 17.6, "highest_NQR_line_MHz": 5.29}}}, "ground_state": {"method": "r²SCAN", "program": "dft", "energy_above_hull_meV_per_atom": 77, "magnetic_order": "none"}, "run_times": {"this_property": ["r²SCAN single point with electric field gradients (6 atoms, 588 k-points): 6 s on 4 vCPUs (AMD EPYC)."]}}